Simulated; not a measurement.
{"formula": "Ca3Br5Cl", "space_group": "Cmmm", "property": "electric field gradients and quadrupole couplings", "method": {"name": "r²SCAN+rVV10", "program": "dft", "known_error": "In our tests on 74 crystals, 83 quadrupole couplings of various elements lay typically 10% from the measured ones, and within 25% four times in five, though small ones can be far off."}, "notes": ["The gradients are for atoms at rest. Vzz is the tensor's principal value of largest size. A coupling is the size of eQVzz/h, for the isotope's tabulated quadrupole moment Q (Stone, IAEA, INDC(NDS)-0833, 2021). A site's number counts its element's sites in the structure's order.", "The remaining notes are on the crystal's structure and ground state.", "The gap of a halide in r²SCAN+rVV10 is typically 25 to 35% too narrow, by our tests."], "structure": {"cell": {"a": 9.581, "b": 28.035, "c": 4.304}, "sites": [["Ca", "2a", 0, 0, 0], ["Ca", "2c", 0.5, 0, 0.5], ["Ca", "4i", 0, 0.3407, 0], ["Ca", "4j", 0, 0.1695, 0.5], ["Br", "4g", 0.3014, 0, 0], ["Br", "4j", 0, 0.0671, 0.5], ["Br", "4j", 0, 0.2715, 0.5], ["Br", "8p", 0.1997, 0.1661, 0], ["Cl", "4j", 0, 0.4018, 0.5]], "relaxed_in": "r²SCAN+rVV10", "starting_structure": "a calculated one from the Alexandria database"}, "values": {"sites": {"Ca1": {"Vzz_1e21_V_per_m2": -0.77, "asymmetry": 0.46, "isotope": "43Ca", "quadrupole_coupling_size_MHz": 0.764, "highest_NQR_line_MHz": 0.16}, "Ca2": {"Vzz_1e21_V_per_m2": 0.5, "asymmetry": 0.2, "isotope": "43Ca", "quadrupole_coupling_size_MHz": 0.491, "highest_NQR_line_MHz": 0.105}, "Ca3": {"Vzz_1e21_V_per_m2": -0.86, "asymmetry": 0.46, "isotope": "43Ca", "quadrupole_coupling_size_MHz": 0.85, "highest_NQR_line_MHz": 0.178}, "Ca4": {"Vzz_1e21_V_per_m2": 0.39, "asymmetry": 0.67, "isotope": "43Ca", "quadrupole_coupling_size_MHz": 0.38, "highest_NQR_line_MHz": 0.078}, "Br1": {"Vzz_1e21_V_per_m2": -9.99, "asymmetry": 0.56, "isotope": "79Br", "quadrupole_coupling_size_MHz": 74.6, "highest_NQR_line_MHz": 39.2}, "Br2": {"Vzz_1e21_V_per_m2": -10.1, "asymmetry": 0.47, "isotope": "79Br", "quadrupole_coupling_size_MHz": 75.3, "highest_NQR_line_MHz": 39.0}, "Br3": {"Vzz_1e21_V_per_m2": -11.0, "asymmetry": 0.47, "isotope": "79Br", "quadrupole_coupling_size_MHz": 82.2, "highest_NQR_line_MHz": 42.6}, "Br4": {"Vzz_1e21_V_per_m2": -10.8, "asymmetry": 0.56, "isotope": "79Br", "quadrupole_coupling_size_MHz": 80.6, "highest_NQR_line_MHz": 42.3}, "Cl": {"Vzz_1e21_V_per_m2": -4.82, "asymmetry": 0.2, "Vzz_axis": "along a", "isotope": "35Cl", "quadrupole_coupling_size_MHz": 9.52, "highest_NQR_line_MHz": 4.79}}}, "ground_state": {"method": "r²SCAN+rVV10", "program": "dft", "energy_above_hull_meV_per_atom": 15, "magnetic_order": "none"}, "notes_on_the_results": {"notes": ["By Löwdin's projections, Cl's p orbital along the axis of Vzz holds 1.91 electrons, and the two across it 1.83 each on average. These counts move charge from anions to cations, so they compare only between sites with like neighbours, and to about 0.03 electron. In our tests an imbalance of under 0.2 electron followed the gradient poorly."]}, "run_times": {"this_property": ["r²SCAN+rVV10 single point with electric field gradients (18 atoms, 72 k-points): 12 s on 16 vCPUs (Intel Xeon).", "r²SCAN+rVV10 single point (18 atoms, 72 k-points): 10 s on 16 vCPUs (AMD EPYC).", "Together these used 5.9 vCPU-minutes."]}}